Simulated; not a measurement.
{"formula": "Hf5ZrFe4", "space_group": "P4/mmm", "property": "relaxed structure and formation energy", "method": {"name": "r²SCAN", "program": "our DFT code", "known_error": "On magnetic metals in our tests, it missed measured formation enthalpies by 0.08 eV per atom and volumes by 2% on average. Its competing phases and elements may have used any of our builds. Put on one zero, their energies agreed within 0.13 meV per atom in nine of ten, but about one magnetic run in fifty ended in another state."}, "notes": ["A learned potential took the relaxation's first steps, and DFT finished it. No distortion of lower symmetry was looked for, except any that an order of spins or orbitals brings, so the crystal may be unstable against one.", "The values with spin–orbit coupling rest on a further run, with no atom moved and the spins started along c. All the others leave it out. In our tests on six compounds, our DFT code and VASP differed by 0.01 eV per atom on average in the coupling's effect on the formation energy.", "The hull is built from a list of measured and predicted phases of these elements, in the same method. Most of those were relaxed by a learned potential and then loosely by DFT, which in a few left the potential's cell as it was.", "In our tests the cohesive energies of 22 transition metals missed by 0.4 eV per atom on average, and a compound carries its elements' errors in proportion.", "The states at the Fermi level are averaged over about 0.1 eV.", "A label such as Hf1 counts that element's sites, in the structure's order.", "The formation energy is relative to hcp Hf, ω-Zr (lower in r²SCAN than its usual form) and ferromagnetic bcc Fe.", "Our list of phases has no other structure of this formula, so none was compared.", "r²SCAN puts the magnetic metals Cr, Fe and Co too low in energy beside many of their compounds, so one that has been made can seem unstable, most of all where that element is among its competing phases. In our tests, the formation energies of CoSb, Co₂P, Zr₂Co, HfCo₂, FeGe, FeSi and Cr₃Si lay about 0.1 to 0.2 eV per atom above measured ones, but those of Pt's alloys with Cr or Fe (CrPt₃, FePt, FePt₃ and Fe₃Pt) lay about as far below.", "r²SCAN can give a metal moments that are too large, or that the real one lacks, and can choose the wrong order."], "structure": {"cell": {"a": 3.174, "c": 16.811}, "sites": [["Hf", "1a", 0, 0, 0], ["Hf", "2g", 0, 0, 0.1841], ["Hf", "2g", 0, 0, 0.3674], ["Zr", "1d", 0.5, 0.5, 0.5], ["Fe", "2h", 0.5, 0.5, 0.0926], ["Fe", "2h", 0.5, 0.5, 0.2784]], "relaxed_in": "r²SCAN", "before_relaxation": {"source": "a calculated one from the Alexandria database", "space_group": "P4/mmm", "cell": {"a": 3.153, "c": 16.907}, "sites": [["Hf", "1a", 0, 0, 0], ["Hf", "2g", 0, 0, 0.1852], ["Hf", "2g", 0, 0, 0.3698], ["Zr", "1d", 0.5, 0.5, 0.5], ["Fe", "2h", 0.5, 0.5, 0.0925], ["Fe", "2h", 0.5, 0.5, 0.2774]]}}, "values": {"formation_energy_eV_per_atom": -0.08, "energy_above_hull_meV_per_atom": 78, "cohesive_energy_eV_per_atom": 5.7, "band_gap_eV": 0.0, "states_at_fermi_level_per_eV_per_atom": 0.67, "unenhanced_sommerfeld_coefficient_mJ_per_K2_per_mol_of_atoms": 1.57, "density_g_per_cm3": 11.84, "volume_Å3_per_atom": 16.93, "magnetic_order": "antiferromagnetic", "kind_of_order_is_decided_in_this_method": true, "net_moment_μB_per_formula_unit": 0.0, "formation_energy_with_spin_orbit_eV_per_atom": -0.092, "band_gap_with_spin_orbit_eV": 0.0, "states_at_fermi_level_with_spin_orbit_per_eV_per_atom": 0.67, "dimensions_of_bonding": 3, "is_polar": false, "nearest_neighbours_Å": {"Hf–Fe": 2.7, "Hf–Zr": 3.16}, "neighbours": {"Hf1": "8 Fe at 2.73 Å and 6 Hf (2 at 3.10 and 4 at 3.17 Å)", "Hf2": "8 Fe (4 at 2.72 and 4 at 2.75 Å) and 6 Hf (1 at 3.08, 1 at 3.10 and 4 at 3.17 Å)", "Hf3": "4 Fe at 2.70 Å, 5 Hf (1 at 3.08 and 4 at 3.17 Å) and 4 Zr at 3.16 Å", "Zr": "8 Hf at 3.16 Å and 4 Zr at 3.17 Å [cuboctahedron]", "Fe1": "8 Hf (4 at 2.72 and 4 at 2.73 Å) and 6 Fe (1 at 3.11, 1 at 3.12 and 4 at 3.17 Å)", "Fe2": "8 Hf (4 at 2.70 and 4 at 2.75 Å) and 5 Fe (1 at 3.12 and 4 at 3.17 Å)"}, "shortest_distances_of_other_pairs_Å": {"Zr–Fe": 3.73}, "lowest_mixture_of_other_formulas": [{"formula": "HfFe2", "space_group": "Fd-3m", "share_of_atoms": 0.6, "formation_energy_eV_per_atom": -0.256, "structure_is_from": "the Materials Project"}, {"formula": "Hf", "share_of_atoms": 0.25}, {"formula": "HfZr2", "space_group": "P6/mmm", "share_of_atoms": 0.15, "formation_energy_eV_per_atom": -0.03, "structure_is_from": "OQMD"}], "energy_above_that_mixture_meV_per_atom": 78}, "run_times": {"relaxation_and_ground_state": ["The learned potential PET-OMat, first guess at the structure, which DFT may not use (10 atoms): 9 s on 4 vCPUs (Intel Xeon).", "Our DFT code, r²SCAN single point, 21 runs (10 atoms): from 9 s (324 k-points, light settings) to 2.5 min (512 k-points, spin-polarised) on 4 vCPUs (AMD EPYC), summing to 23 min.", "Our DFT code, r²SCAN single point, 22 runs (spin-polarised): from 28 s (20 atoms, 162 k-points, light settings) to 2.9 min (40 atoms, 128 k-points, light settings) on 16 vCPUs (AMD EPYC), summing to 24 min.", "Our DFT code, r²SCAN relaxation, 12 runs (spin-polarised): from 20 s (10 atoms, 288 k-points, 4 steps) to 3.1 min (20 atoms, 264 k-points, 4 steps) on 16 vCPUs (AMD EPYC), summing to 14 min.", "Our DFT code, r²SCAN single point, 3 runs (20 atoms, spin-polarised, light settings): from 79 s (200 k-points) to 2.0 min (196 k-points) on 16 vCPUs (AMD EPYC), summing to 5.0 min.", "Our DFT code, r²SCAN single point, 2 runs (10 atoms, spin-polarised): 48 s (288 k-points, light settings) and 4.2 min (50 k-points) on 4 vCPUs (AMD EPYC).", "Our DFT code, r²SCAN single point with band energies (20 atoms, 256 k-points, bands at 113 k-points, spin-polarised): 1.9 min on 16 vCPUs (AMD EPYC).", "Our DFT code, r²SCAN single point with density of states (20 atoms, 81 k-points, 648-point k-mesh for the density of states, spin-polarised): 46 s on 16 vCPUs (AMD EPYC).", "Our DFT code, r²SCAN+SOC single point with density of states (20 atoms, 81 k-points, 648-point k-mesh for the density of states): 3.3 min on 16 vCPUs (AMD EPYC).", "Together these used 15 vCPU-hours."]}}